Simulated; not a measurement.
{"formula": "Y4Al2O9", "space_group": "P2_1/c", "property": "orbital make-up of the electronic states", "method": {"name": "r²SCAN, with Löwdin's projections of the states", "program": "our DFT code", "known_error": "In our tests on 61 crystals, our DFT code and VASP agreed within 0.05 eV on a centre and 1 point on a share nine times in ten, but another choice of orbitals often changes a share by 10 to 60% of itself, and typically moves a centre by 0.1 eV, or by 0.3 for an early metal's d and 0.7 for a metal's p."}, "notes": ["Our DFT code projects the states on free atoms' orbitals, made orthogonal by Löwdin's method, and our own script averages over energy, so counts and shares are approximate.", "A shell's centre is the mean energy of the middle 80% of its filled states, over all its element's atoms, and its marks are the means around their 10% and 90% points. Its count includes its share of the bonds, so a formally empty shell has one too.", "What a shell has below the lowest energy that is counted, as in the 2s bands of N, O and F, is left out, so its count can be short.", "Energies are from the valence-band top, and states are counted down to −12 eV. A shell may have gaps between its marks, so its centre is a mean and needn't be a level. Weight in a distant band can pull a mark far out, and the centre too.", "The shares of the highest filled and the lowest empty state are means over any states that are degenerate with them. Those within 0.3 eV can differ, since a flatter band nearby can outweigh that state.", "The d shell of Y is wide enough to take in part of the neighbours' states, so its weight in the filled states can be too high.", "The remaining notes are on the crystal's structure and ground state.", "The gap in r²SCAN is typically 20 to 30% too narrow, by our tests."], "caution": "Some of these results are doubtful; see the notes after them.", "structure": {"cell": {"a": 7.348, "b": 10.415, "c": 11.135, "beta": 108.35}, "sites": [["Y", "4e", 0.0852, 0.117, 0.4117], ["Y", "4e", 0.2321, 0.6118, 0.7131], ["Y", "4e", 0.2764, 0.0941, 0.8051], ["Y", "4e", 0.4092, 0.6326, 0.0587], ["Al", "4e", 0.0883, 0.6801, 0.3842], ["Al", "4e", 0.4551, 0.1748, 0.1242], ["O", "4e", 0.0258, 0.5244, 0.3293], ["O", "4e", 0.0332, 0.2286, 0.7477], ["O", "4e", 0.1134, 0.7366, 0.5366], ["O", "4e", 0.1891, 0.0034, 0.6064], ["O", "4e", 0.3185, 0.7228, 0.3823], ["O", "4e", 0.3219, 0.2366, 0.9779], ["O", "4e", 0.3334, 0.0002, 0.3911], ["O", "4e", 0.4329, 0.0104, 0.1414], ["O", "4e", 0.4759, 0.2418, 0.7659]], "relaxed_in": "r²SCAN", "starting_structure": "a calculated one from the Materials Project"}, "values": {"filled_shells": {"Y 4d": {"electrons_per_atom": 1.1, "centre_eV": -2.04, "lower_mark_eV": -3.4, "upper_mark_eV": -0.7}, "Al 3p": {"electrons_per_atom": 0.7, "centre_eV": -2.72, "lower_mark_eV": -3.8, "upper_mark_eV": -1.2}, "O 2p": {"electrons_per_atom": 5.0, "centre_eV": -1.58, "lower_mark_eV": -3.4, "upper_mark_eV": -0.3}}, "shares_within_0.3_eV_of_the_valence_band_top_percent": {"O 2p": 95, "Y 4d": 2, "the rest": 2}, "shares_within_0.3_eV_of_the_conduction_band_bottom_percent": {"Y 4d": 13, "O 2p": 7, "Al 3p": 5, "the rest": 75}, "shares_of_the_highest_filled_state_percent": {"O 2p": 96, "Y 4d": 1, "the rest": 2}, "shares_of_the_lowest_empty_state_percent": {"Y 4d": 10, "O 2p": 5, "Al 3p": 4, "the rest": 81}}, "ground_state": {"method": "r²SCAN", "program": "our DFT code", "energy_above_hull_meV_per_atom": 22, "magnetic_order": "none"}, "notes_on_the_results": {"notes": ["The rest of the states lies in shells that aren't named, such as most elements' outer s, or in no orbital, as between the atoms. At the conduction-band bottom it is so large that the named shells are a poor description. Most metals' empty p shells aren't projected on, so their neighbours' counts and shares take in part of that weight."]}, "run_times": {"this_property": ["Our DFT code, r²SCAN single point with density of states (60 atoms, 36 k-points, 288-point k-mesh for the density of states): 2.9 min on 16 vCPUs (AMD EPYC)."]}}